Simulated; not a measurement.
{"title": "Sb in place of Ge, by its depth in Ge(001)-2×1", "sort": "surface segregation", "process": "epitaxy on Ge from the vapour, or its doping, pretreatment or contamination", "equation": "Sb (deep) + Ge (shallow) → Sb (shallow) + Ge (deep)", "surface": "Ge(001)-2×1: rows of dimers, four to a cell. It is clean.", "series": [{"series": "surface segregation, as the dopant changes (crystal: Ge; face: (001)-2×1; cover: none; in a cell of four dimers)", "what_changes": "the dopant", "here": "Sb"}, {"series": "surface segregation, as the crystal changes (dopant: Sb; face: (001)-2×1; cover: none)", "what_changes": "the crystal", "here": "Ge, in a cell of four dimers"}, {"series": "surface segregation, as the face changes (dopant: Sb; crystal: Ge; cover: none)", "what_changes": "the face", "here": "(001)-2×1, in a cell of four dimers"}, {"series": "surface segregation, as the cover changes (dopant: Sb; crystal: Ge; face: (001)-2×1; in a cell of four dimers)", "what_changes": "the cover", "here": "none"}, {"series": "surface segregation, as the strain changes (dopant: Sb; crystal: Ge; face: (001)-2×1; cover: none; in a cell of four dimers)", "what_changes": "the strain", "here": "none"}], "method": {"slab": "The slab has 14 atomic layers, and was built at the bulk's r²SCAN+rVV10 lattice constants. Its lowest two layers are held, as is the underside's ending of H. The top's reconstruction and cover were chosen, and weren't tested against others. The dopant was relaxed from the lattice's sites. No other form, such as an interstitial, was searched for. For this record DFT relaxed all but the 32 held atoms of the slab's 128 (Ge₁₁₁SbH₁₆), in a periodic cell of 11.31 by 11.31 Å at 90° (1.28 nm²) that is 32.5 Å high.", "dft": "Plane-wave PAW DFT in our DFT code, with a cutoff of 510 eV (around which the plane waves fade out), a 2×2 mesh of k-points shifted from Γ by 0.5 and 0.5 of a step, Gaussian smearing of 0.02 eV and a dipole correction. Structures were converged on r²SCAN+rVV10's own forces, to 0.03 eV/Å unless a doubt says otherwise, by our optimiser, in which a learned potential only chooses the next point. Each energy is then a single point with a search for lower electronic states, magnetic ones included. The values in HSE06-D3(BJ), rev-vdW-DF2 and RPBE are such single points on r²SCAN+rVV10's structures, and not those methods' own minima or saddles. RPBE has no dispersion term, so can put a state that dispersion binds, as it does a large adsorbed molecule, far too high.", "search": "Each slab was relaxed by DFT from the built lattice, with no search for rebuilt forms, so a lower form may exist.", "warnings": "The optimiser's points go through the program's interface for dynamics, which can warn of a trajectory's energy whenever the search jumps to an unrelated structure. A real change of electronic state at a given structure shows against its single point, and is then listed as a doubt."}, "known_errors": ["This sort of step missed our check against measurements. Against 6 measured segregation enthalpies on Si(001) and Ge(001), r²SCAN+rVV10 was off by 0.29 eV on average (53% of their mean size), and too low in 4. On the same structures the error was 0.30 eV (53%) in HSE06-D3(BJ), 0.26 eV (47%) in rev-vdW-DF2, 0.28 eV (51%) in RPBE. Of 9 differences over 0.3 eV between those cases, r²SCAN+rVV10 had the right sign in 8, and was off by 0.39 eV (72%) on average. The references are all one laboratory's, from growth that may not have reached equilibrium, and no compound was checked.", "On our structures, mostly of non-metals, VASP's single points repeated 133 of r²SCAN+rVV10's barriers to 0.008 eV on average (1% of their mean size), and 159 reaction energies to 0.012 eV (1%). A finer k-mesh moved such values by under 0.01 eV on average (under 1%), and by 0.17 eV at most.", "Segregation energies can depend more on the k-mesh than that average, where the dopant gives a carrier. A dopant can also give its carrier to the surface's own states, and its energy then needn't have levelled off by the deep reference's layer.", "Energies are electronic ones, extrapolated to no smearing, with no zero-point, thermal or entropy terms and no spin–orbit coupling. They hold for this slab and coverage, and the slab's size wasn't varied for this case."], "doubts": ["Some of these results are doubtful; see the notes after them."], "values": [{"quantity": "segregation energy to the top atomic layer", "definition": "The neutral slab's energy with the Sb atom there, less that with it in the ninth atomic layer, so it's negative where the shallower site is favoured. There is one Sb atom to 128 Å² of the face, so neither state is the dilute bulk's. A state whose carrier was spread out was also relaxed from the structure and moments of one in which it's trapped.", "eV": {"r²SCAN+rVV10": -1.24, "HSE06-D3(BJ)": -1.17, "rev-vdW-DF2": -0.95, "RPBE": -1.03}, "agreement": "The slab's 3 methods with dispersion agree on the sign, and span 0.29 eV, or 23% of r²SCAN+rVV10's value. RPBE, without dispersion, has the same sign as r²SCAN+rVV10."}, {"quantity": "segregation energy to the second atomic layer", "definition": "As for the value before, at this site.", "eV": {"r²SCAN+rVV10": -0.61, "HSE06-D3(BJ)": -0.63, "rev-vdW-DF2": -0.44, "RPBE": -0.53}, "agreement": "The slab's 3 methods with dispersion agree on the sign, and span 0.19 eV, or 31% of r²SCAN+rVV10's value. RPBE, without dispersion, has the same sign as r²SCAN+rVV10."}, {"quantity": "segregation energy to the third atomic layer (between the dimer rows)", "definition": "As for the value before, at this site.", "eV": {"r²SCAN+rVV10": -0.42, "HSE06-D3(BJ)": -0.41, "rev-vdW-DF2": -0.33, "RPBE": -0.33}, "agreement": "The slab's 3 methods with dispersion agree on the sign, and span 0.09 eV, or 21% of r²SCAN+rVV10's value. RPBE, without dispersion, has the same sign as r²SCAN+rVV10."}, {"quantity": "segregation energy to the third atomic layer (under a dimer row)", "definition": "As for the value before, at this site.", "eV": {"r²SCAN+rVV10": -0.37, "HSE06-D3(BJ)": -0.36, "rev-vdW-DF2": -0.33, "RPBE": -0.34}, "agreement": "The slab's 3 methods with dispersion agree on the sign, and span 0.04 eV, or 11% of r²SCAN+rVV10's value. RPBE, without dispersion, has the same sign as r²SCAN+rVV10."}, {"quantity": "segregation energy to the fourth atomic layer (between the dimer rows)", "definition": "As for the value before, at this site.", "eV": {"r²SCAN+rVV10": -0.36, "HSE06-D3(BJ)": -0.37, "rev-vdW-DF2": -0.29, "RPBE": -0.29}, "agreement": "The slab's 3 methods with dispersion agree on the sign, and span 0.08 eV, or 22% of r²SCAN+rVV10's value. RPBE, without dispersion, has the same sign as r²SCAN+rVV10."}, {"quantity": "segregation energy to the fourth atomic layer (under a dimer row)", "definition": "As for the value before, at this site.", "eV": {"r²SCAN+rVV10": -0.32, "HSE06-D3(BJ)": -0.33, "rev-vdW-DF2": -0.26, "RPBE": -0.27}, "agreement": "The slab's 3 methods with dispersion agree on the sign, and span 0.07 eV, or 22% of r²SCAN+rVV10's value. RPBE, without dispersion, has the same sign as r²SCAN+rVV10."}, {"quantity": "segregation energy to the sixth atomic layer", "definition": "As for the value before, at this site.", "eV": {"r²SCAN+rVV10": -0.18, "HSE06-D3(BJ)": -0.2, "rev-vdW-DF2": -0.14, "RPBE": -0.15}, "agreement": "The slab's 3 methods with dispersion agree on the sign, and span 0.06 eV, or 33% of r²SCAN+rVV10's value. RPBE, without dispersion, has the same sign as r²SCAN+rVV10."}], "notes": ["In HSE06-D3(BJ) the total moment of 6 of the states doesn't fit the number of electrons, since levels are partly filled over the k-points. A state with a gap may lie lower in that method."], "states": {"about": "All of these are r²SCAN+rVV10's, unless a key names another method. An atom's number is its place in the cell, and a bonded neighbour is any atom within about 1.3 times the sum of the covalent radii, which at a saddle can be a mere contact. Bader's charges are left out where their basins were doubtful, and on a slab with covalent bonds between like atoms, where their signs can mislead. Löwdin's are on another scale, and are too positive by the electrons that their orbitals miss, as their mean shows. Atoms' moments are Hirshfeld's. A slab's gap and edges are those of the whole thin slab at its k-points, surface states and underside included, so they aren't the material's own. Those points omit Γ, so they can overstate even the slab's gap, and serve only to compare states. The dipole is the whole cell's, and is positive where its positive end is on top.", "each": [{"state": "Sb in the top atomic layer", "formula": "Ge₁₁₁SbH₁₆", "forms_relaxed_by_dft": 3, "bonded_neighbours_Å": {"Sb6": "Ge13 2.66, Ge12 2.67, Ge8 2.72"}, "loewdin_charges_e": {"Sb6": 0.15, "mean of all atoms": 0.03}, "moments_muB": {"cell": 1.0, "Ge8": 0.51}, "gap_eV": {"r²SCAN+rVV10": 0.32, "HSE06-D3(BJ)": 0.63}, "band_edges_from_the_vacuum_eV": {"r²SCAN+rVV10": {"highest_filled": -4.82, "lowest_empty": -4.51}, "HSE06-D3(BJ)": {"highest_filled": -4.92, "lowest_empty": -4.29}}, "dipole_e_Å": -0.09, "positions_Å": "Sb6 6.01 6.01 25.61; Ge8 7.93 7.91 25.27; Ge12 7.21 4.26 24.00; Ge13 4.26 7.21 24.00"}, {"state": "Sb in the second atomic layer", "formula": "Ge₁₁₁SbH₁₆", "forms_relaxed_by_dft": 5, "bonded_neighbours_Å": {"Sb12": "Ge22 2.63, Ge20 2.66, Ge6 2.70, Ge4 2.71"}, "loewdin_charges_e": {"Sb12": 0.35, "mean of all atoms": 0.03}, "moments_muB": {"cell": 1.0, "Ge8": 0.52}, "gap_eV": {"r²SCAN+rVV10": 0.35, "HSE06-D3(BJ)": 0.67}, "band_edges_from_the_vacuum_eV": {"r²SCAN+rVV10": {"highest_filled": -4.88, "lowest_empty": -4.54}, "HSE06-D3(BJ)": {"highest_filled": -4.97, "lowest_empty": -4.3}}, "dipole_e_Å": -0.14, "positions_Å": "Ge4 9.01 3.20 25.70; Ge6 5.94 6.13 25.76; Sb12 7.10 4.32 24.12; Ge20 5.58 2.74 22.63; Ge22 8.50 5.69 22.37"}, {"state": "Sb in the third atomic layer (between the dimer rows)", "formula": "Ge₁₁₁SbH₁₆", "forms_relaxed_by_dft": 3, "bonded_neighbours_Å": {"Sb20": "Ge26 2.65, Ge27 2.65, Ge12 2.65, Ge9 2.65"}, "loewdin_charges_e": {"Sb20": 0.38, "mean of all atoms": 0.03}, "gap_eV": {"r²SCAN+rVV10": 0.0, "HSE06-D3(BJ)": 0.0}, "dipole_e_Å": -0.17, "positions_Å": "Ge9 3.97 1.33 24.14; Ge12 7.34 4.33 24.14; Sb20 5.66 2.83 22.74; Ge26 7.14 1.31 21.15; Ge27 4.17 4.34 21.15"}, {"state": "Sb in the third atomic layer (under a dimer row)", "formula": "Ge₁₁₁SbH₁₆", "forms_relaxed_by_dft": 3, "bonded_neighbours_Å": {"Sb22": "Ge30 2.61, Ge28 2.61, Ge14 2.67, Ge12 2.67, Ge5 3.27, Ge6 3.27"}, "loewdin_charges_e": {"Sb22": 0.39, "mean of all atoms": 0.03}, "gap_eV": {"r²SCAN+rVV10": 0.0, "HSE06-D3(BJ)": 0.0}, "dipole_e_Å": -0.16, "positions_Å": "Ge5 10.63 4.94 24.80; Ge6 6.34 6.37 24.80; Ge12 7.13 4.15 24.18; Ge14 9.84 7.16 24.18; Sb22 8.48 5.66 22.44; Ge28 9.99 4.13 20.96; Ge30 6.98 7.19 20.95"}, {"state": "Sb in the fourth atomic layer (between the dimer rows)", "formula": "Ge₁₁₁SbH₁₆", "forms_relaxed_by_dft": 3, "bonded_neighbours_Å": {"Sb27": "Ge38 2.64, Ge35 2.65, Ge20 2.65, Ge21 2.65"}, "loewdin_charges_e": {"Sb27": 0.36, "mean of all atoms": 0.03}, "gap_eV": {"r²SCAN+rVV10": 0.0, "HSE06-D3(BJ)": 0.0}, "dipole_e_Å": -0.24, "positions_Å": "Ge20 5.75 2.72 22.83; Ge21 2.72 5.75 22.83; Sb27 4.26 4.26 21.27; Ge35 2.78 2.78 19.64; Ge38 5.73 5.73 19.63"}, {"state": "Sb in the fourth atomic layer (under a dimer row)", "formula": "Ge₁₁₁SbH₁₆", "forms_relaxed_by_dft": 3, "bonded_neighbours_Å": {"Sb30": "Ge40 2.61, Ge38 2.62, Ge22 2.63, Ge24 2.63"}, "loewdin_charges_e": {"Sb30": 0.35, "mean of all atoms": 0.03}, "gap_eV": {"r²SCAN+rVV10": 0.0, "HSE06-D3(BJ)": 0.0}, "dipole_e_Å": -0.23, "positions_Å": "Ge22 8.62 5.52 22.57; Ge24 5.52 8.62 22.57; Sb30 7.09 7.09 21.11; Ge38 5.55 5.55 19.66; Ge40 8.63 8.63 19.66"}, {"state": "Sb in the sixth atomic layer", "formula": "Ge₁₁₁SbH₁₆", "forms_relaxed_by_dft": 3, "bonded_neighbours_Å": {"Sb44": "Ge52 2.62, Ge38 2.63, Ge36 2.63, Ge54 2.63"}, "loewdin_charges_e": {"Sb44": 0.37, "mean of all atoms": 0.03}, "gap_eV": {"r²SCAN+rVV10": 0.0, "HSE06-D3(BJ)": 0.0}, "dipole_e_Å": -0.39, "positions_Å": "Ge36 8.54 2.68 19.86; Ge38 5.54 5.74 19.86; Sb44 7.05 4.22 18.34; Ge52 5.56 2.73 16.78; Ge54 8.58 5.75 16.84"}, {"state": "Sb in the ninth atomic layer", "formula": "Ge₁₁₁SbH₁₆", "forms_relaxed_by_dft": 3, "bonded_neighbours_Å": {"Sb70": "Ge59 2.62, Ge77 2.62, Ge76 2.62, Ge62 2.63"}, "loewdin_charges_e": {"Sb70": 0.37, "mean of all atoms": 0.03}, "gap_eV": {"r²SCAN+rVV10": 0.0, "HSE06-D3(BJ)": 0.0}, "dipole_e_Å": -0.61, "positions_Å": "Ge59 4.14 4.14 15.59; Ge62 7.17 7.17 15.64; Sb70 5.66 5.66 14.10; Ge76 7.17 4.15 12.57; Ge77 4.15 7.17 12.57"}]}, "notes_on_the_results": {"doubts": ["In the deep reference the dopant's carrier is spread out, while with the dopant in some shallower sites it's trapped on one other atom. Those values include that trapping, which a hybrid tends to favour."]}, "run_times": ["r²SCAN+rVV10 relaxation in our DFT code, with the learned potential PET-MAD choosing the steps, 26 runs (128 atoms): 326 to 1,052 s each on 32 vCPUs (AMD EPYC, Intel Xeon).", "r²SCAN+rVV10 single point in our DFT code, with a search for lower electronic states, 26 runs (128 atoms): 220 to 1,027 s each on 32 vCPUs (AMD EPYC, AMD EPYC 9755, Intel Xeon).", "rev-vdW-DF2 single point in our DFT code, with a search for lower electronic states, 8 runs (128 atoms): 152 to 630 s each on 32 vCPUs (AMD EPYC, Intel Xeon).", "RPBE single point in our DFT code, with a search for lower electronic states, 8 runs (128 atoms): 171 to 346 s each on 32 vCPUs (AMD EPYC, AMD EPYC 9755, Intel Xeon).", "HSE06-D3(BJ) single point in our DFT code, with a search for lower electronic states, 8 runs (128 atoms): 37 to 43 s each on one H100."]}